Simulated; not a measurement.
{"formula": "Sn3SbSe2", "space_group": "Pnma", "property": "orbital make-up of the electronic states", "method": {"name": "r²SCAN+rVV10, with Löwdin's projections of the states", "program": "our DFT code", "known_error": "In our tests on 61 crystals, our DFT code and VASP agreed within 0.05 eV on a centre and 1 point on a share nine times in ten, but another choice of orbitals often changes a share by 10 to 60% of itself, and typically moves a centre by 0.1 eV, or by 0.3 for an early metal's d and 0.7 for a metal's p."}, "notes": ["Our DFT code projects the states on free atoms' orbitals, made orthogonal by Löwdin's method, and our own script averages over energy, so counts and shares are approximate.", "A shell's centre is the mean energy of the middle 80% of its filled states, over all its element's atoms, and its marks are the means around their 10% and 90% points. Its count includes its share of the bonds, so a formally empty shell has one too.", "Energies are from the Fermi level, and states are counted down to −17 eV. A shell may have gaps between its marks, so its centre is a mean and needn't be a level. Weight in a distant band can pull a mark far out, and the centre too.", "Densities of states are of both spins, and are converged to about 5%, except beside narrow peaks and in dips. Those at the Fermi level are averaged over about 0.1 eV, so beside a steep edge they take in its tail.", "The rest of the states lies in shells that aren't named, such as most elements' outer s, or in no orbital, as between the atoms.", "These states are calculated without spin–orbit coupling, which would split Sb 5p, Se 4p and Sn 5p."], "structure": {"cell": {"a": 8.787, "b": 5.915, "c": 12.928}, "sites": [["Sn", "4c", 0.0826, 0.25, 0.0897], ["Sn", "4c", 0.1049, 0.25, 0.7435], ["Sn", "4c", 0.1106, 0.25, 0.4193], ["Sb", "4c", 0.3624, 0.25, 0.5839], ["Se", "4c", 0.3724, 0.25, 0.2548], ["Se", "4c", 0.3889, 0.25, 0.9143]], "relaxed_in": "r²SCAN+rVV10", "starting_structure": "a calculated one from the Alexandria database"}, "values": {"filled_shells": {"Sn 5s": {"electrons_per_atom": 1.8, "centre_eV": -6.41, "lower_mark_eV": -9.8, "upper_mark_eV": -1.2}, "Sn 5p": {"electrons_per_atom": 2.0, "centre_eV": null, "lower_mark_eV": null, "upper_mark_eV": -1.0}, "Sb 5s": {"electrons_per_atom": 1.6, "centre_eV": -9.51, "lower_mark_eV": -10.9, "upper_mark_eV": -4.7}, "Sb 5p": {"electrons_per_atom": 3.4, "centre_eV": -3.25, "lower_mark_eV": -7.6, "upper_mark_eV": -0.7}, "Se 4p": {"electrons_per_atom": 4.5, "centre_eV": -3.38, "lower_mark_eV": -6.7, "upper_mark_eV": -1.4}}, "states_at_the_fermi_level_per_eV_per_atom": 0.35, "mean_states_per_eV_per_atom_in_ranges_from_the_fermi_level": {"−1.5 to 0 eV": 0.37, "−0.3 to 0 eV": 0.3, "0 to 0.3 eV": 0.3, "0 to 1.5 eV": 0.29}, "shares_at_the_fermi_level_percent": {"Sb 5p": 31, "Sn 5p": 27, "Sn 5s": 19, "Se 4p": 16, "Sb 5s": 3, "the rest": 4}, "states_at_the_fermi_level_per_eV_per_atom_of_its_element": {"Sn 5s": 0.13, "Sn 5p": 0.19, "Sb 5s": 0.057, "Sb 5p": 0.66, "Se 4p": 0.17}}, "ground_state": {"method": "r²SCAN+rVV10", "program": "our DFT code", "energy_above_hull_meV_per_atom": 55, "magnetic_order": "none"}, "notes_on_the_results": {"notes": ["Part of Sn 5p lies far down, among the s bands, which pull its lower mark down to −11.5 eV, and can pull its centre too, which comes out at −4.00 eV, so neither is given as a value.", "Within 1.5 eV of the Fermi level the density of states, per eV and atom and averaged over about 0.1 eV, is highest (0.61) at the upper end of that range. Within 1.5 eV of the Fermi level it is lowest (0.12) at +0.80 eV."]}, "run_times": {"this_property": ["Our DFT code, r²SCAN+rVV10 single point with density of states (24 atoms, 72 k-points, 440-point k-mesh for the density of states): 3.5 min on 16 vCPUs (Intel Xeon)."]}}